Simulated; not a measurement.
{"formula": "Li5SbSe4", "space_group": "Immm", "property": "Bader charges", "method": {"name": "r²SCAN, with Bader's analysis of the density", "program": "our DFT code", "known_error": "In our tests on over 100 crystals, our DFT code's and VASP's mean charges of an element differed by 0.01 e in the median, and by about 0.3 e at most, in perchlorates, where our DFT code's match a calculation with all the electrons."}, "notes": ["Sites are numbered by element in the order of the structure's list, and are given only where an element's atoms differ by 0.05 e or more.", "A Bader charge is not an oxidation state: in a salt it's usually smaller, and in an alloy it also counts how the atoms share the space.", "Our own script averages the atoms' charges, and gives any maximum of the density on a bond between two like atoms of a non-metal or metalloid to those atoms.", "The values leave out spin–orbit coupling.", "The remaining notes are on the crystal's structure and ground state.", "The gap in r²SCAN is typically 20 to 30% too narrow, by our tests."], "values": {"mean_charges_e": {"Li": 0.89, "Sb": 1.04, "Se": -1.37}, "charges_of_unlike_sites_e": {"Se1": -1.24, "Se2": -1.5}, "mean_basin_volumes_Å3": {"Li": 4.0, "Sb": 22.0, "Se": 42.7}}, "structure": {"cell": {"a": 4.084, "b": 7.508, "c": 13.882}, "sites": [["Li", "2a", 0, 0, 0], ["Li", "8l", 0, 0.2059, 0.3207], ["Sb", "2d", 0.5, 0, 0.5], ["Se", "4h", 0, 0.2688, 0.5], ["Se", "4j", 0.5, 0, 0.2872]], "relaxed_in": "r²SCAN", "starting_structure": "a calculated one from the Alexandria database"}, "ground_state": {"method": "r²SCAN", "program": "our DFT code", "energy_above_hull_meV_per_atom": 58, "magnetic_order": "none"}, "run_times": {"this_property": ["Our DFT code, r²SCAN single point with Bader charges (10 atoms, 192 k-points): 38 s on 4 vCPUs (Intel Xeon)."]}}